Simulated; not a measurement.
{"formula": "Y2Rh12Ge7", "space_group": "P-6", "property": "orbital make-up of the electronic states", "method": {"name": "r²SCAN, with Löwdin's projections of the states", "program": "our DFT code", "known_error": "In our tests on 61 crystals, our DFT code and VASP agreed within 0.05 eV on a centre and 1 point on a share nine times in ten, but another choice of orbitals often changes a share by 10 to 60% of itself, and typically moves a centre by 0.1 eV, or by 0.3 for an early metal's d and 0.7 for a metal's p."}, "notes": ["Our DFT code projects the states on free atoms' orbitals, made orthogonal by Löwdin's method, and our own script averages over energy, so counts and shares are approximate.", "A shell's centre is the mean energy of the middle 80% of its filled states, over all its element's atoms, and its marks are the means around their 10% and 90% points. Its count includes its share of the bonds, so a formally empty shell has one too.", "Energies are from the Fermi level, and states are counted down to −12 eV, or −17 for Y 4d, Ge 4s and Ge 4p. A shell may have gaps between its marks, so its centre is a mean and needn't be a level. Weight in a distant band can pull a mark far out, and the centre too.", "Densities of states are of both spins, and are converged to about 5%, except beside narrow peaks and in dips. Those at the Fermi level are averaged over about 0.1 eV, so beside a steep edge they take in its tail.", "The rest of the states lies in shells that aren't named, such as most elements' outer s, or in no orbital, as between the atoms. Most metals' empty p shells aren't projected on, so their neighbours' counts and shares take in part of that weight.", "The d shell of Y is wide enough to take in part of the neighbours' states, so its weight in the filled states and at the Fermi level can be too high."], "structure": {"cell": {"a": 9.866, "c": 3.88}, "sites": [["Y", "1a", 0, 0, 0], ["Y", "1d", "1/3", "2/3", 0.5], ["Rh", "3j", 0.111, 0.397, 0], ["Rh", "3j", 0.3911, 0.2089, 0], ["Rh", "3k", 0.0488, 0.7736, 0.5], ["Rh", "3k", 0.5326, 0.0897, 0.5], ["Ge", "1e", "2/3", "1/3", 0], ["Ge", "3j", 0.0678, 0.6188, 0], ["Ge", "3k", 0.2628, 0.0418, 0.5]], "relaxed_in": "r²SCAN", "starting_structure": "a calculated one from the Alexandria database"}, "values": {"filled_shells": {"Y 4d": {"electrons_per_atom": 2.0, "centre_eV": -2.8, "lower_mark_eV": -7.7, "upper_mark_eV": -0.6}, "Rh 4d": {"electrons_per_atom": 8.4, "centre_eV": -2.67, "lower_mark_eV": -5.0, "upper_mark_eV": -0.9}, "Ge 4s": {"electrons_per_atom": 1.3, "centre_eV": -9.64, "lower_mark_eV": -10.5, "upper_mark_eV": -5.2}, "Ge 4p": {"electrons_per_atom": 2.7, "centre_eV": -4.05, "lower_mark_eV": -5.8, "upper_mark_eV": -1.2}}, "states_at_the_fermi_level_per_eV_per_atom": 0.34, "mean_states_per_eV_per_atom_in_ranges_from_the_fermi_level": {"−1.5 to 0 eV": 0.95, "−0.3 to 0 eV": 0.44, "0 to 0.3 eV": 0.3, "0 to 1.5 eV": 0.43}, "shares_at_the_fermi_level_percent": {"Rh 4d": 65, "Ge 4p": 18, "Y 4d": 7, "Ge 4s": 3, "the rest": 6}, "states_at_the_fermi_level_per_eV_per_atom_of_its_element": {"Y 4d": 0.26, "Rh 4d": 0.38, "Ge 4s": 0.027, "Ge 4p": 0.19}}, "ground_state": {"method": "r²SCAN", "program": "our DFT code", "energy_above_hull_meV_per_atom": 0, "magnetic_order": "none"}, "notes_on_the_results": {"notes": ["Within 1.5 eV of the Fermi level the density of states, per eV and atom and averaged over about 0.1 eV, is highest (1.74) at −1.25 eV. Within 1.5 eV of the Fermi level it is lowest (0.28) at +0.25 eV."]}, "run_times": {"this_property": ["Our DFT code, r²SCAN single point with density of states (21 atoms, 144 k-points, 1,088-point k-mesh for the density of states): 2.1 min on 16 vCPUs (Intel Xeon)."]}}